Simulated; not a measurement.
{"formula": "LiCoGaF6", "space_group": "P4_2nm", "property": "band gap", "method": {"name": "HSE06, without phonons or spin–orbit coupling", "program": "dft", "known_error": "In our tests on 44 magnetic insulators of 3d metals, HSE06 missed the measured gap, mostly an edge of absorption, by 0.7 eV on average, and was usually too wide."}, "notes": ["Whether the gap is direct is judged in the zone of the magnetic cell, which is twice as large as the crystal's primitive cell and folds its bands.", "Excitations within a partly filled d shell can absorb light far below this gap.", "The remaining notes are on the crystal's structure and ground state.", "r²SCAN+U can choose the wrong magnetic order, or give one to a crystal that really has none."], "caution": "The crystal's structure or ground state is in some doubt; see the notes after the results.", "structure": {"cell": {"a": 4.622, "c": 9.08}, "sites": [["Li", "2a", 0, 0, 0], ["Co", "2a", 0, 0, 0.3296], ["Ga", "2a", 0, 0, 0.6647], ["F", "4c", 0.1932, 0.1932, 0.5087], ["F", "4c", 0.1912, 0.1912, 0.8224], ["F", "4c", 0.2096, 0.2096, 0.1626]], "relaxed_in": "r²SCAN+U (U = 2.3 eV on Co)", "starting_structure": "a calculated one from the Alexandria database"}, "values": {"band_gap_eV": 5.29, "gap_type": "direct", "least_direct_gap_eV": 5.29, "sizes_of_the_largest_moments_within_atomic_spheres_μB": {"Co": 2.66}}, "ground_state": {"method": "r²SCAN+U", "program": "dft", "energy_above_hull_meV_per_atom": 0, "band_gap_eV": 4.12, "magnetic_order": "antiferromagnetic", "kind_of_order_is_decided_in_this_method": false}, "notes_on_the_results": {"notes": ["The remaining notes are on the crystal's structure and ground state.", "The magnetic order is undecided, since the lowest states are too close to rank with confidence."]}, "run_times": {"this_property": ["HSE06 single point with band energies (36 atoms, 12 k-points, bands at 4 k-points, spin-polarised): 1.8 min on 16 vCPUs (Intel Xeon)."]}}